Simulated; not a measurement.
{"formula": "ZrSi", "space_group": "Pnma", "property": "plasma frequency and Fermi velocity", "method": {"name": "r²SCAN", "program": "The DFT code and BoltzTraP2 26.3.1", "known_error": "In our tests on 28 metals, its plasma frequencies missed the measured ones by 13% in the median and were mostly too high, most of all in the magnets Fe and FeSn, at 1.7 and 2.6 times the measured."}, "notes": ["BoltzTraP2 interpolated the bands from 1575 irreducible k-points. The sums over the Fermi surface are at 300 K, without spin–orbit coupling. The plasma frequency is Drude's, unscreened. All electrons are taken to have one mean free path λ, which isn't calculated. Correlations that make electrons heavier are left out."], "structure": {"cell": {"a": 7.006, "b": 3.793, "c": 5.317}, "sites": [["Zr", "4c", 0.1755, 0.25, 0.125], ["Si", "4c", 0.0427, 0.25, 0.637]], "relaxed_in": "r²SCAN", "starting_structure": "a calculated one from the Materials Project"}, "values": {"plasma_frequency_eV": 2.84, "rms_fermi_velocity_1e5_m_per_s": 4.96, "resistivity_times_mean_free_path_1e-16_ohm_m2": 31.6, "lowest_plasma_frequency_eV": 2.81, "highest_plasma_frequency_eV": 2.87, "resistivity_times_mean_free_path_along_best_axis_1e-16_ohm_m2": 30.6, "resistivity_times_mean_free_path_along_worst_axis_1e-16_ohm_m2": 33.0}, "ground_state": {"method": "r²SCAN", "program": "dft", "energy_above_hull_meV_per_atom": 0, "magnetic_order": "none"}, "notes_on_the_results": {"notes": ["The plasma frequency is 2.87 eV along c, 2.83 along a and 2.81 along b, with a root mean square of 2.84.", "The resistivity times λ is 30.6 × 10⁻¹⁶ Ω m² along b, 31.1 along a and 33.0 along c, with a harmonic mean of 31.6."]}, "run_times": {"this_property": ["r²SCAN single point with band energies (8 atoms, 320 k-points, bands at 105 k-points): 12 s on 4 vCPUs (AMD EPYC).", "r²SCAN single point with band energies, 6 runs (8 atoms, 320 k-points): from 7 s (bands at 252 k-points) to 37 s (bands at 1,575 k-points) on 16 vCPUs, summing to 86 s.", "BoltzTraP2, band interpolation and Boltzmann transport, 4 runs (8 atoms, 5 bands): from 5 s (252 irreducible k-points) to 14 s (1,575 irreducible k-points) on 4 vCPUs (Intel Xeon), summing to 30 s.", "Together these used 26 vCPU-minutes."]}}